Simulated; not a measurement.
{"series": "The ions of CrOₙF, in the gas", "what_changes": "the number of O ligands, n", "about": "These values are gathered from the members' own records, and the series may have further members that aren't given here. A pair of members is compared in the methods that have both. The methods disagree on it if two put it in opposite orders, each by more than any stated margin, and it's otherwise too close to tell if one is within that margin. Signs are counted likewise. A percentage is null where the mean size is within the margin. Agreement between methods doesn't show that they're right.", "quantities": [{"quantity": "the vertical ionisation energy, in eV", "methods_and_checks": ["Single points in PySCF, in a triple-zeta basis with diffuse functions (quadruple zeta for CCSD(T)), on ωB97X-D3(BJ) structures, with a shared spin–orbit shift and, unless the value is vertical, zero-point energy. A member may never have been made. The check that follows covers only the members that are marked as within it. On 24 measured vertical ionisation energies of transition metals' compounds (d⁰ and d¹⁰ halides and oxides, metallocenes and two carbonyls), ωB97M-V is off by a mean of 0.22 eV (2.3%), which passes the limit of 5% that was set beforehand, as do its trends."], "members": [{"member": "CrF", "ωB97M-V": 8.07, "PBE0-D3(BJ)": 8.26, "r²SCAN-D4": 8.44, "B2GP-PLYP-D3(BJ)": 8.01, "CCSD(T)": 8.08}, {"member": "CrOF", "note": "In ωB97M-V, CrOF⁺ at the neutral's structure is a mixture of spins (⟨S²⟩ is 2.23, against 2.00 for a pure triplet), and no energy is corrected for that. In the reference determinant of B2GP-PLYP-D3(BJ), CrOF is a mixture of spins (⟨S²⟩ is 4.19, against 3.75 for a pure quartet), which makes B2GP-PLYP-D3(BJ) less sure.", "ωB97M-V": 9.61, "PBE0-D3(BJ)": 9.63, "r²SCAN-D4": 9.5, "B2GP-PLYP-D3(BJ)": 10.02, "CCSD(T)": 9.58}, {"member": "CrO2F", "note": "ωB97M-V is 0.85 eV from CCSD(T) for this value, so the main value is unsure. CCSD(T) is unsure, since its triples move it by 1.10 eV for this value. Its own record has more doubts.", "ωB97M-V": 11.54, "PBE0-D3(BJ)": 11.5, "r²SCAN-D4": 11.03, "B2GP-PLYP-D3(BJ)": 7.79, "CCSD(T)": 10.69}], "agreement": {"margin": 0.05, "all methods": {"on_each_member's_sign": {"agree": 3, "disagree": 0}, "on_each_pair's_order": {"agree": 1, "disagree": 2}}, "PBE0-D3(BJ) against ωB97M-V": {"on_each_member's_sign": {"agree": 3, "disagree": 0}, "on_each_pair's_order": {"agree": 3, "disagree": 0}, "mean_difference": 0.0567, "mean_absolute_difference_as_percent_of_the_mean_size": 0.9, "mean_absolute_difference_in_changes_between_members_as_percent_of_their_mean_size": 6.6}, "r²SCAN-D4 against ωB97M-V": {"on_each_member's_sign": {"agree": 3, "disagree": 0}, "on_each_pair's_order": {"agree": 3, "disagree": 0}, "mean_difference": -0.0833, "mean_absolute_difference_as_percent_of_the_mean_size": 3.4, "mean_absolute_difference_in_changes_between_members_as_percent_of_their_mean_size": 25.4}, "B2GP-PLYP-D3(BJ) against ωB97M-V": {"on_each_member's_sign": {"agree": 3, "disagree": 0}, "on_each_pair's_order": {"agree": 1, "disagree": 2}, "mean_difference": -1.13, "mean_absolute_difference_as_percent_of_the_mean_size": 14.4, "mean_absolute_difference_in_changes_between_members_as_percent_of_their_mean_size": 119.9}, "CCSD(T) against ωB97M-V": {"on_each_member's_sign": {"agree": 3, "disagree": 0}, "on_each_pair's_order": {"agree": 3, "disagree": 0}, "mean_difference": -0.29, "mean_absolute_difference_as_percent_of_the_mean_size": 3.0, "mean_absolute_difference_in_changes_between_members_as_percent_of_their_mean_size": 24.8}}}, {"quantity": "the adiabatic ionisation energy, in eV", "methods_and_checks": ["Single points in PySCF, in a triple-zeta basis with diffuse functions (quadruple zeta for CCSD(T)), on ωB97X-D3(BJ) structures, with a shared spin–orbit shift and, unless the value is vertical, zero-point energy. A member may never have been made. Each ion has the lowest form that any start reached. Other isomers weren't searched for, and may lie lower. The check that follows covers only the members that are marked as within it. On 23 measured adiabatic ionisation energies of transition metals' compounds (small oxides, carbonyls, Cp compounds and three monofluorides), ωB97M-V is off by a mean of 0.22 eV (2.9%), which passes the limit of 5% that was set beforehand, as do its trends."], "members": [{"member": "CrF", "ωB97M-V": 7.99, "PBE0-D3(BJ)": 8.16, "r²SCAN-D4": 8.35, "B2GP-PLYP-D3(BJ)": 7.92, "CCSD(T)": 8.0}, {"member": "CrOF", "note": "In the reference determinant of B2GP-PLYP-D3(BJ), CrOF is a mixture of spins (⟨S²⟩ is 4.19, against 3.75 for a pure quartet), which makes B2GP-PLYP-D3(BJ) less sure. In the reference determinant of CCSD(T), CrOF⁺ is a mixture of spins (⟨S²⟩ is 2.27, against 2.00 for a pure triplet), which makes CCSD(T) and B2GP-PLYP-D3(BJ) less sure.", "ωB97M-V": 9.39, "PBE0-D3(BJ)": 9.43, "r²SCAN-D4": 9.37, "B2GP-PLYP-D3(BJ)": 9.52, "CCSD(T)": 9.34}, {"member": "CrO2F", "note": "ωB97M-V is 0.68 eV from CCSD(T) for this value, so the main value is unsure. CCSD(T) is unsure, since its triples move it by 0.97 eV for this value. Its own record has more doubts.", "ωB97M-V": 11.2, "PBE0-D3(BJ)": 11.14, "r²SCAN-D4": 10.74, "B2GP-PLYP-D3(BJ)": 7.63, "CCSD(T)": 10.51}], "agreement": {"margin": 0.05, "all methods": {"on_each_member's_sign": {"agree": 3, "disagree": 0}, "on_each_pair's_order": {"agree": 1, "disagree": 2}}, "PBE0-D3(BJ) against ωB97M-V": {"on_each_member's_sign": {"agree": 3, "disagree": 0}, "on_each_pair's_order": {"agree": 3, "disagree": 0}, "mean_difference": 0.05, "mean_absolute_difference_as_percent_of_the_mean_size": 0.9, "mean_absolute_difference_in_changes_between_members_as_percent_of_their_mean_size": 7.2}, "r²SCAN-D4 against ωB97M-V": {"on_each_member's_sign": {"agree": 3, "disagree": 0}, "on_each_pair's_order": {"agree": 3, "disagree": 0}, "mean_difference": -0.04, "mean_absolute_difference_as_percent_of_the_mean_size": 2.9, "mean_absolute_difference_in_changes_between_members_as_percent_of_their_mean_size": 25.5}, "B2GP-PLYP-D3(BJ) against ωB97M-V": {"on_each_member's_sign": {"agree": 3, "disagree": 0}, "on_each_pair's_order": {"agree": 1, "disagree": 2}, "mean_difference": -1.17, "mean_absolute_difference_as_percent_of_the_mean_size": 13.2, "mean_absolute_difference_in_changes_between_members_as_percent_of_their_mean_size": 115.3}, "CCSD(T) against ωB97M-V": {"on_each_member's_sign": {"agree": 3, "disagree": 0}, "on_each_pair's_order": {"agree": 3, "disagree": 0}, "mean_difference": -0.243, "mean_absolute_difference_as_percent_of_the_mean_size": 2.6, "mean_absolute_difference_in_changes_between_members_as_percent_of_their_mean_size": 21.8}}}, {"quantity": "the adiabatic electron affinity, in eV", "methods_and_checks": ["Single points in PySCF, in a triple-zeta basis with diffuse functions (quadruple zeta for CCSD(T)), on ωB97X-D3(BJ) structures, with a shared spin–orbit shift and, unless the value is vertical, zero-point energy. A member may never have been made. Each ion has the lowest form that any start reached. Other isomers weren't searched for, and may lie lower. The check that follows covers only the members that are marked as within it. On 36 measured adiabatic electron affinities of transition metals' compounds (mostly oxides and carbonyls, with only two halides), ωB97M-V is off by a mean of 0.20 eV (9.8%), which passes the limit of 12% that was set beforehand, as do its trends."], "members": [{"member": "CrF", "ωB97M-V": 0.91, "PBE0-D3(BJ)": 0.73, "r²SCAN-D4": 0.67, "B2GP-PLYP-D3(BJ)": 0.87, "CCSD(T)": 0.97}, {"member": "CrOF", "note": "In the reference determinant of B2GP-PLYP-D3(BJ), CrOF is a mixture of spins (⟨S²⟩ is 4.19, against 3.75 for a pure quartet), which makes B2GP-PLYP-D3(BJ) less sure.", "ωB97M-V": 1.59, "PBE0-D3(BJ)": 1.58, "r²SCAN-D4": 1.47, "B2GP-PLYP-D3(BJ)": 1.82, "CCSD(T)": 1.44}, {"member": "CrO2F", "note": "The double hybrid lies 1.37 eV outside the other functionals' range for this value. Either side may be wrong, as where one determinant describes a species badly. In B2GP-PLYP-D3(BJ) the adiabatic affinity is above the vertical detachment energy, by up to 2.04 eV in electronic energy, which a method's own lowest structures and states couldn't give. These are single points on ωB97X-D3(BJ)'s, so at least one of the two values is poor there. Its own record has more doubts.", "ωB97M-V": 3.29, "PBE0-D3(BJ)": 3.22, "r²SCAN-D4": 2.83, "B2GP-PLYP-D3(BJ)": 4.66, "CCSD(T)": 3.13}], "agreement": {"margin": 0.05, "all methods": {"on_each_member's_sign": {"agree": 3, "disagree": 0}, "on_each_pair's_order": {"agree": 3, "disagree": 0}}, "PBE0-D3(BJ) against ωB97M-V": {"on_each_member's_sign": {"agree": 3, "disagree": 0}, "on_each_pair's_order": {"agree": 3, "disagree": 0}, "mean_difference": -0.0867, "mean_absolute_difference_as_percent_of_the_mean_size": 4.5, "mean_absolute_difference_in_changes_between_members_as_percent_of_their_mean_size": 7.1}, "r²SCAN-D4 against ωB97M-V": {"on_each_member's_sign": {"agree": 3, "disagree": 0}, "on_each_pair's_order": {"agree": 3, "disagree": 0}, "mean_difference": -0.273, "mean_absolute_difference_as_percent_of_the_mean_size": 14.2, "mean_absolute_difference_in_changes_between_members_as_percent_of_their_mean_size": 14.3}, "B2GP-PLYP-D3(BJ) against ωB97M-V": {"on_each_member's_sign": {"agree": 3, "disagree": 0}, "on_each_pair's_order": {"agree": 3, "disagree": 0}, "mean_difference": 0.52, "mean_absolute_difference_as_percent_of_the_mean_size": 28.3, "mean_absolute_difference_in_changes_between_members_as_percent_of_their_mean_size": 59.2}, "CCSD(T) against ωB97M-V": {"on_each_member's_sign": {"agree": 3, "disagree": 0}, "on_each_pair's_order": {"agree": 3, "disagree": 0}, "mean_difference": -0.0833, "mean_absolute_difference_as_percent_of_the_mean_size": 6.4, "mean_absolute_difference_in_changes_between_members_as_percent_of_their_mean_size": 9.2}}}, {"quantity": "the peak of the total cross section for ionisation by electrons, in Å²", "methods_and_checks": ["The binary-encounter-Bethe (BEB) model, on PySCF's Hartree–Fock orbitals with its threshold moved to DFT's ionisation energy, or on G₀W₀'s levels from ωB97X-D3(BJ). Both have core potentials beyond Ne. On 1 measured peak cross section of a transition metal's compound, BEB on Hartree–Fock's levels is off by 0.30 Å² (2.0%), but that is too few to judge."], "members": [{"member": "CrF", "BEB on Hartree–Fock's levels": 4.52, "BEB on G₀W₀'s levels": 5.86}, {"member": "CrOF", "note": "In the reference determinant of B2GP-PLYP-D3(BJ), CrOF is a mixture of spins (⟨S²⟩ is 4.19, against 3.75 for a pure quartet), which makes B2GP-PLYP-D3(BJ) less sure.", "BEB on Hartree–Fock's levels": 5.23, "BEB on G₀W₀'s levels": 6.4}, {"member": "CrO2F", "note": "In the reference determinant of CCSD(T), CrO2F is a mixture of spins (⟨S²⟩ is 1.22, against 0.75 for a pure doublet), which makes CCSD(T) and B2GP-PLYP-D3(BJ) less sure.", "BEB on Hartree–Fock's levels": 6.12, "BEB on G₀W₀'s levels": 7.34}], "agreement": {"BEB on G₀W₀'s levels against BEB on Hartree–Fock's levels": {"on_each_member's_sign": {"agree": 3, "disagree": 0}, "on_each_pair's_order": {"agree": 3, "disagree": 0}, "mean_difference": 1.24, "mean_absolute_difference_as_percent_of_the_mean_size": 23.5, "mean_absolute_difference_in_changes_between_members_as_percent_of_their_mean_size": 10.6}}}, {"quantity": "the mean static electronic polarisability, in Å³", "methods_and_checks": ["ωB97M-V without its VV10 term, in PySCF, with all electrons in x2c-TZVPPall and diffuse functions. The polarisability is the electronic part alone, from the dipole in small static fields. The check that follows covers only the members that are marked as within it. On 16 measured polarisabilities (of hydrides, halides, three metallocenes and OsO4), ωB97M-V is off by a mean of 0.31 Å³ (3.6%), which passes the limit of 6% that was set beforehand, as do its trends."], "members": [{"member": "CrF", "ωB97M-V": 7.51}, {"member": "CrOF", "note": "In the reference determinant of B2GP-PLYP-D3(BJ), CrOF is a mixture of spins (⟨S²⟩ is 4.19, against 3.75 for a pure quartet), which makes B2GP-PLYP-D3(BJ) less sure.", "ωB97M-V": 5.38}, {"member": "CrO2F", "note": "In the reference determinant of CCSD(T), CrO2F is a mixture of spins (⟨S²⟩ is 1.22, against 0.75 for a pure doublet), which makes CCSD(T) and B2GP-PLYP-D3(BJ) less sure.", "ωB97M-V": 5.35}]}]}